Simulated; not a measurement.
{"formula": "ZrRuZn11", "space_group": "C2/m", "property": "plasma frequency and Fermi velocity", "method": {"name": "r²SCAN", "program": "The DFT code and BoltzTraP2 26.3.1", "known_error": "In our tests on 28 metals, its plasma frequencies missed the measured ones by 13% in the median and were mostly too high, most of all in the magnets Fe and FeSn, at 1.7 and 2.6 times the measured."}, "notes": ["BoltzTraP2 interpolated the bands from 2390 irreducible k-points. The sums over the Fermi surface are at 300 K, without spin–orbit coupling. The plasma frequency is Drude's, unscreened. All electrons are taken to have one mean free path λ, which isn't calculated. Correlations that make electrons heavier are left out."], "structure": {"cell": {"a": 5.083, "b": 12.431, "c": 6.503, "beta": 111.53}, "sites": [["Zr", "2a", 0, 0, 0], ["Ru", "2c", 0, 0, 0.5], ["Zn", "2d", 0, 0.5, 0.5], ["Zn", "4e", 0.25, 0.25, 0], ["Zn", "8j", 0.1059, 0.3935, 0.2121], ["Zn", "8j", 0.1569, 0.173, 0.3528]], "relaxed_in": "r²SCAN", "starting_structure": "a calculated one from the Alexandria database"}, "values": {"plasma_frequency_eV": 3.75, "rms_fermi_velocity_1e5_m_per_s": 4.62, "resistivity_times_mean_free_path_1e-16_ohm_m2": 17.1, "lowest_plasma_frequency_eV": 3.38, "highest_plasma_frequency_eV": 4.31, "resistivity_times_mean_free_path_along_best_axis_1e-16_ohm_m2": 13.1, "resistivity_times_mean_free_path_along_worst_axis_1e-16_ohm_m2": 20.4}, "ground_state": {"method": "r²SCAN", "program": "dft", "energy_above_hull_meV_per_atom": 75, "magnetic_order": "none"}, "notes_on_the_results": {"notes": ["The plasma frequency is 4.31 eV at 4° from the normal to the bc plane, 3.50 at 4° from c and 3.38 along b, with a root mean square of 3.75. On their own k-mesh, these sums have 0.37 states per eV and atom at the Fermi level.", "The resistivity times λ is 13.1 × 10⁻¹⁶ Ω m² at 7° from the normal to the bc plane, 20.1 along b and 20.4 at 7° from c, with a harmonic mean of 17.1."]}, "run_times": {"this_property": ["r²SCAN single point with band energies, 8 runs (13 atoms, 240 k-points): from 15 s (bands at 320 k-points) to 1.8 min (bands at 1,195 k-points) on 16 vCPUs, summing to 5.1 min.", "BoltzTraP2, band interpolation and Boltzmann transport, 4 runs (13 atoms, 6 bands): from 4 s (125 irreducible k-points) to 25 s (2,390 irreducible k-points) on 4 vCPUs (Intel Xeon), summing to 39 s.", "Together these used 84 vCPU-minutes."]}}